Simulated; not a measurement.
{"formula": "AuAsTe2", "space_group": "P2", "property": "spontaneous polarisation and its reversal", "method": {"name": "r²SCAN+rVV10, by the Berry phase along a path from a relaxed non-polar structure, at 0 K", "program": "The DFT code, with our own scripts for that structure, the path, the branch and the barrier", "known_error": "In our tests on 22 ferroelectric phases, the polarisation at 0 K was typically 28% from the one measured at finite temperature and usually too high, by half or more in all five with barriers under 5 meV per atom. At worst it was 6.6 times the measured one in SrBi₂Ta₂O₉ and 3.5 times in Sn₂P₂S₆, or 1.9 and 2.3 times other published values, which we took up only after seeing those misses. No measurement tests the barrier or the field."}, "notes": ["The polarisation is the change from the reference, a non-polar structure halfway to the reversed crystal, on the one branch that the Berry phase follows over 5 points of a path from there to the crystal, which are interpolated and not relaxed. It is the charge that this route carries, and one that moves other atoms, or turns whole molecules, can give another size or the opposite sign.", "The reference was relaxed with its symmetry held, and is given with its own axes, origin and order of sites.", "The reference is the top of the path. Another route could be easier.", "The ideal field comes from the path's steepest slope of the energy against the polarisation, with the whole crystal turning over at once. Real crystals switch at far lower fields, by moving the walls between domains, if they don't break down first.", "The search went on to far references, which take a large shear, or a shift of over 1.2 Å for some atom or 0.56 Å as a root mean square.", "Of six far references that were found, DFT was given only the two that a learned potential, PET-OMat, chose after relaxing each itself. No value here is the potential's.", "References were sought only in the crystal's primitive cell. An antipolar order that needs a larger cell wasn't tried, and could lie far lower, even below the crystal.", "The values leave out spin–orbit coupling.", "The remaining notes are on the crystal's structure and ground state.", "Without spin–orbit coupling, a narrow gap in r²SCAN+rVV10 of a compound of Sb, Te, Hg or Tl can be too wide as well as too narrow."], "structure": {"cell": {"a": 7.119, "b": 4.428, "c": 7.707, "beta": 97.41}, "sites": [["Au", "2e", 0.2164, 0, 0.5049], ["As", "1a", 0, 0.8527, 0], ["As", "1c", 0.5, 0.1253, 0], ["Te", "2e", 0.1893, 0.2677, 0.2075], ["Te", "2e", 0.3081, 0.7173, 0.7943]], "relaxed_in": "r²SCAN+rVV10", "starting_structure": "a calculated one from the Alexandria database"}, "values": {"spontaneous_polarisation_μC_per_cm2": 2.4, "switching_barrier_upper_bound_meV_per_atom": 1.2, "polar_well_depth_upper_bound_meV_per_atom": 1.2, "ideal_switching_field_upper_bound_MV_per_cm": 4.2, "its_components_along_the_axes_μC_per_cm2": {"b": -2.4}, "quanta_between_branches_μC_per_cm2": {"b": 29.5}, "shifts_along_the_polarisation_Å": {"Au": -0.03, "As1": 0.02, "As2": 0.01, "Te1": 0.0, "Te2": 0.0}, "reference_band_gap_eV": 0.6, "reference_energy_above_the_crystal_meV_per_atom": 1.2, "reference_structure": {"space_group": "P2/c", "cell": {"a": 7.703, "b": 4.451, "c": 7.092, "beta": 96.92}, "sites": [["Au", "2a", 0, 0, 0], ["As", "2f", 0.5, 0.136, 0.25], ["Te", "4g", 0.2935, 0.2742, 0.5628]]}}, "ground_state": {"method": "r²SCAN+rVV10", "program": "dft", "energy_above_hull_meV_per_atom": 123, "magnetic_order": "none"}, "notes_on_the_results": {"notes": ["The shifts of the crystal's sites run from the reference to the crystal, and are measured from the mean of the Te atoms. The largest shift in any direction is 0.25 Å, of Au.", "The path has a gap at every point that was calculated.", "A far one, in space group Cmme, lies 1.0 meV per atom above the crystal. It gives no polarisation, since it has no gap, or one under 0.15 eV, in r²SCAN+rVV10 (whose gaps are usually too narrow).", "A far one, in space group P2/m, lies 31.9 meV per atom above the crystal. It gives no polarisation, since it has no gap, or one under 0.15 eV, in r²SCAN+rVV10 (whose gaps are usually too narrow)."]}, "run_times": {"this_property": ["r²SCAN+rVV10 relaxation, 8 runs (8 atoms): from 16 s (192 k-points, 8 steps) to 71 s (432 k-points, 8 steps) on 16 vCPUs (Intel Xeon), summing to 4.1 min.", "r²SCAN+rVV10 single point with band energies, 2 runs (8 atoms, 100 k-points): 14 s (bands at 157 k-points) and 28 s (bands at 51 k-points) on 16 vCPUs (Intel Xeon).", "r²SCAN+rVV10 single point with band energies (8 atoms, 100 k-points, bands at 25 k-points): 19 s on 4 vCPUs (Intel Xeon).", "r²SCAN+rVV10 single point with Berry-phase polarisation, 5 runs (8 atoms, 270 k-points): 13 to 22 s each on 16 vCPUs, summing to 78 s.", "The learned potential PET-OMat, screening of polarisation-switching paths (8 atoms, 6 paths): 25 s on 4 vCPUs (AMD EPYC).", "r²SCAN+rVV10 single point (8 atoms, 420 k-points): 41 s on 16 vCPUs (Intel Xeon).", "Together these used 1.9 vCPU-hours."]}}